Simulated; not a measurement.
{"formula": "BaSrAuSb", "space_group": "F-43m", "property": "band gap under pressure", "method": {"name": "r²SCAN+rVV10, from cells of slightly less and more volume with the shape and atoms relaxed, at 0 K", "program": "dft", "known_error": "In our tests of r²SCAN on nine mostly stiff crystals without moments, the gap's dE/d ln V was on average 1.0 eV from the measured one and its dE/dP 7 meV per GPa, though a soft crystal's error per GPa can be many times that."}, "notes": ["The slopes leave out spin–orbit coupling, which can change them.", "The remaining notes are on the crystal's structure and ground state.", "Without spin–orbit coupling, a narrow gap in r²SCAN+rVV10 of a compound of Sb, Te, Hg or Tl can be too wide as well as too narrow."], "caution": "Some of these results are doubtful; see the notes after them.", "structure": {"cell": {"a": 8.028}, "sites": [["Ba", "4a", 0, 0, 0], ["Sr", "4b", 0.5, 0.5, 0.5], ["Au", "4c", 0.25, 0.25, 0.25], ["Sb", "4d", 0.75, 0.75, 0.75]], "relaxed_in": "r²SCAN+rVV10", "starting_structure": "a calculated one from the Alexandria database"}, "values": {"gap_slope_with_pressure_meV_per_GPa": -23.8, "gap_slope_with_log_volume_eV": 0.94, "least_direct_gap_slope_with_log_volume_eV": 0.77, "hydrostatic_bulk_modulus_GPa": 39.5}, "ground_state": {"method": "r²SCAN+rVV10", "program": "dft", "energy_above_hull_meV_per_atom": 29, "band_gap_eV": 0.84, "band_gap_with_spin_orbit_eV": 0.79, "magnetic_order": "none"}, "notes_on_the_results": {"notes": ["With 2% less and more volume (steps of 0.02 in ln V), and the shape and atoms relaxed, the pressure changes by +0.82 and −0.76 GPa, which is a bulk modulus of 39.5 GPa.", "The r²SCAN+rVV10 gap changes by −19 meV when squeezed and by +19 meV when stretched, so dE/d ln V is 0.94 eV and dE/dP is −23.8 meV per GPa.", "The least direct gap changes by −16 meV when squeezed and by +15 meV when stretched, so its dE/d ln V is 0.77 eV and its dE/dP is −19.6 meV per GPa.", "A slope of under 1 eV in the volume is within the method's error, so even its sign is unsure."]}, "run_times": {"this_property": ["r²SCAN+rVV10 relaxation in a fixed cell, 3 runs (4 atoms, 7×7×7 k-mesh, 1 step): 10 s each on 4 vCPUs (AMD EPYC), summing to 30 s.", "r²SCAN+rVV10 single point with band energies, 3 runs (4 atoms, 6×6×6 k-mesh, bands at 26 k-points): 9 to 10 s each on 4 vCPUs (AMD EPYC), summing to 28 s.", "Together these used 3.9 vCPU-minutes."]}}